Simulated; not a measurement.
{"property": "migration barrier of a dopant or an impurity", "host": "TaC", "host_structure": "rock-salt", "guest": "O", "defect": "interstitial O", "definition": "The highest point of the lowest path that was found on which the guest can travel without end in at least one direction, counted from the defect's lowest form (a form is a relaxed local minimum). As for diffusion in equilibrium, the path needn't pass through that form, though a guest that starts there has to get out of it first. The guest may take a host atom's site while that atom stays beside it (within 3.3 Å for the lowest form, unless the path has a lower one, and about 4.7 Å on the way). It leaves out the energy to form the defect, and any trapping at others.", "method": "Plane-wave PAW DFT in our DFT code, on the host's r²SCAN lattice, with the supercell fixed and all atoms free. Forms were relaxed from many starts and joined by climbing-image elastic bands, in r²SCAN at 420 eV, in 128 sites with 2×2×2 k-points. In all it took 42 relaxations and 37 bands in r²SCAN. r²SCAN's barrier is from single points on the deciding structures, at 520 eV with 4×4×4 k-points. It has no spin polarisation. There is no zero-point, thermal, spin–orbit or added dispersion term.", "known_errors": "r²SCAN missed 13 measured barriers of H, C, N and O in elemental metals by 0.18 eV on average (at worst 0.60 too high). No compound was checked. The search can miss a lower form or path. A second one, with other random starts and twice the effort, moved 3 of 97 barriers by over 0.1 eV. VASP, on the same structures, came within 0.02 eV of 18 r²SCAN barriers of closed-shell defects in hosts with a gap, on average, and 0.11 at worst.", "migration_barrier_eV": {"r2SCAN": 0.95}, "r2SCAN_barrier_is_for_travel": "in all three dimensions", "directions": {"about": "These are r²SCAN's as relaxed, and those by extent count from form A. Directions and planes are in the conventional cell, and stand for their equivalents, which together may span more dimensions than one path does. All but the lowest had a lighter search, and so are upper bounds.", "r2SCAN_barriers_by_extent_of_travel_eV": {"in all three dimensions": 0.93}}, "path": {"about": "Structures and energies here are r²SCAN's as relaxed, before the final single points, and energies count from form A. A letter stands for all of a form's copies by symmetry, and a hop may be taken either way. Up to five of the lowest forms are listed, with those on the path. Other atoms than those named may lie well off their sites.", "forms": {"A": {"r2SCAN_energy_eV": 0.0, "is": "O 1.0 Å from a site of C. Nearest to the guest are 1 C at 1.36 Å and 3 Ta at 2.06 to 2.07 Å."}, "B": {"r2SCAN_energy_eV": 0.17, "is": "O 0.4 Å from a site of C, with a displaced C atom 2.4 Å from it. Nearest to the guest are 4 Ta at 2.12 to 2.33 Å and 1 C at 2.44 Å."}, "C": {"r2SCAN_energy_eV": 0.34, "is": "O 0.4 Å from a site of C, with a displaced C atom 2.5 Å from it. Nearest to the guest are 3 Ta at 2.16 to 2.19 Å, 1 C at 2.52 Å and 2 Ta at 2.54 to 2.55 Å."}, "D": {"r2SCAN_energy_eV": 0.49, "is": "O between the sites. Nearest to the guest are 4 Ta at 2.02 Å and 4 C at 2.18 to 2.19 Å."}, "E": {"r2SCAN_energy_eV": 0.54, "is": "O 0.3 Å from a site of C, with a displaced C atom 2.5 Å from it. Nearest to the guest are 2 Ta at 2.16 to 2.17 Å, 2 Ta at 2.37 Å, 1 C at 2.46 Å and 1 Ta at 2.69 Å."}}, "hops": [{"hop": 1, "between": ["D", "A"], "largest_moves": "O by 1.0 Å", "r2SCAN_energies_along_it_eV": [0.49, 0.6, 0.93, 0.18, -0.05], "is_the_highest": true}, {"hop": 2, "between": ["A", "A"], "largest_moves": "O by 1.1 Å", "r2SCAN_energies_along_it_eV": [0.0, 0.13, 0.38, 0.13, 0.02]}], "a_sequence_of_hops_that_repeats": [1, 1, 2], "at_the_highest_saddle": "Nearest to the guest are 1 C at 1.78 Å and 3 Ta at 2.01 Å."}, "r2SCAN_as_relaxed_by_sites_in_the_supercell_eV": {"128": 0.93}, "structures": {"about": "The cells are the host's r²SCAN ones. The atoms are those within 4.5 Å of the guest, in Å from it, as r²SCAN relaxed them. The saddle needn't lie beside the lowest form.", "space_group": "Fm-3m (225)", "conventional_cell_ang": [[4.462, 0.0, 0.0], [0.0, 4.462, 0.0], [0.0, 0.0, 4.462]], "supercell_ang": [[0.0, 8.924, 8.924], [8.924, 0.0, 8.924], [8.924, 8.924, 0.0]], "lowest_form": ["O 0.00 0.00 0.00", "C 0.80 -0.78 -0.78", "Ta -1.89 -0.58 -0.58", "Ta 0.61 -0.58 1.89", "Ta 0.60 1.89 -0.58", "C -1.71 -0.55 1.73", "C -1.71 1.73 -0.55", "C 0.56 1.72 1.72", "Ta -1.68 1.69 1.69", "Ta 0.62 -0.59 -2.90", "Ta 0.62 -2.90 -0.59", "Ta 2.92 -0.60 -0.61", "C -1.65 -2.77 -0.55", "C -1.65 -0.55 -2.77", "C 0.57 -2.77 1.67", "C 0.57 1.67 -2.77", "C 2.79 1.67 -0.56", "C 2.79 -0.56 1.67", "Ta -1.65 -2.75 1.66", "Ta -1.65 1.66 -2.75", "Ta 2.76 1.66 1.66", "C 0.57 -2.81 -2.81", "C 2.83 -2.81 -0.55", "C 2.83 -0.55 -2.81", "C -3.95 -0.55 -0.55", "C 0.57 -0.55 3.96", "C 0.57 3.96 -0.55", "Ta -1.68 -2.76 -2.76", "Ta 2.79 1.69 -2.77", "Ta 2.79 -2.77 1.69", "Ta -3.93 1.70 -0.54", "Ta -3.93 -0.54 1.70", "Ta -1.69 -0.55 3.94", "Ta -1.69 3.94 -0.55", "Ta 0.56 3.94 1.70", "Ta 0.56 1.70 3.94"], "highest_saddle": ["O 0.00 0.00 0.00", "C -1.03 -1.03 -1.03", "Ta -0.92 -0.92 1.53", "Ta -0.92 1.53 -0.92", "Ta 1.53 -0.92 -0.92", "C -0.90 1.50 1.50", "C 1.50 -0.90 1.50", "C 1.50 1.50 -0.90", "Ta 1.36 1.36 1.36", "Ta -0.86 -0.86 -3.11", "Ta -0.86 -3.11 -0.86", "Ta -3.11 -0.86 -0.86", "C -3.08 -0.84 1.40", "C -3.08 1.40 -0.84", "C -0.84 -3.08 1.40", "C -0.84 1.40 -3.08", "C 1.40 -0.84 -3.08", "C 1.40 -3.08 -0.84", "Ta 1.40 -3.04 1.40", "Ta -3.04 1.40 1.40", "Ta 1.40 1.40 -3.04", "C -0.85 -0.85 3.64", "C -0.85 3.64 -0.85", "C 3.64 -0.85 -0.85", "Ta 1.42 -0.83 3.66", "Ta -0.83 1.42 3.66", "Ta -0.83 3.66 1.42", "Ta 1.42 3.66 -0.83", "Ta 3.66 -0.83 1.42", "Ta 3.66 1.42 -0.83", "C 3.61 1.39 1.39", "C 1.39 1.39 3.61", "C 1.39 3.61 1.39", "C -3.09 -3.09 -0.84", "C -3.09 -0.84 -3.09", "C -0.84 -3.09 -3.09"]}, "warnings_in_any_run_including_those_set_aside": {"cutoff_below_recommended": "The cutoff of 420 eV is below the recommended 500 eV.", "neb_end_point": "The last end point has a residual force of 0.16 eV/Å, so the barrier from this end point is underestimated."}, "run_times": ["a stretch of the search, which is many r²SCAN relaxations and elastic bands, in our DFT code, 5 runs (129 atoms): 1,599 to 6,563 s each on 16 vCPUs (AMD EPYC).", "r²SCAN single point, at the higher cutoff and on the finer mesh, in our DFT code, 3 runs (129 atoms): 349 to 369 s each on 16 vCPUs (AMD EPYC)."]}